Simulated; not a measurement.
{"formula": "Ca2P2O7·2H2O", "space_group": "P-1", "property": "Seebeck coefficient against doping and temperature", "of": {"carriers": "electrons"}, "method": {"name": "Boltzmann equation at a constant relaxation time, on HSE06's bands with spin–orbit coupling, as our own script fitted them to its levels and r²SCAN's", "program": "The DFT code and BoltzTraP2 26.3.1", "known_error": "In our only tests with gaps over 1 eV in r²SCAN, on three oxides and TiCoSb, whose gaps reach 2.2 eV, it fell short of all 14 measured coefficients, typically by a third. Our checks add no k-points between the lines that a note describes, so a value can occasionally be off by several times what they show, above all where many bands cross near an edge, as in a supercell."}, "notes": ["Each mass is that of one parabolic band with as many electrons and the same conductivity or Seebeck coefficient.", "The values without an axis are for grains of all orientations side by side. In so low a symmetry the axes are the conductivity's principal ones, which are found anew at each doping and temperature.", "While one sign of carrier conducts, the coefficient depends on how the relaxation time changes with energy, and not on its length. The second set of values has scattering in proportion to the density of states, which in doped crystals missed measurements by more, nearly always falling short, and sometimes had the wrong sign.", "The highest power factor is sought among the dopings of 10¹⁷ to 10²¹ per cm³ that give the coefficient the carriers' own sign, and leave the Fermi level within 0.5 eV of the gap.", "Doping only moves the Fermi level in the static crystal's bands, which is crude at 10²¹ per cm³. Phonon drag and polarons are left out, and whether the crystal can be so doped or so heated isn't calculated.", "The remaining notes are on the crystal's structure and ground state.", "The gap in r²SCAN is typically 20 to 30% too narrow, by our tests."], "caution": "Some of these results are doubtful; see the notes after them.", "structure": {"cell": {"a": 6.679, "b": 7.322, "c": 8.213, "alpha": 85.09, "beta": 77.26, "gamma": 72.56}, "sites": [["Ca", "2i", 0.1905, 0.2523, 0.0057], ["Ca", "2i", 0.2384, 0.6404, 0.2565], ["H", "2i", 0.1646, 0.2729, 0.5224], ["H", "2i", 0.1919, 0.0893, 0.6356], ["H", "2i", 0.1735, 0.0533, 0.3544], ["H", "2i", 0.3995, 0.9863, 0.2432], ["P", "2i", 0.2406, 0.5078, 0.6864], ["P", "2i", 0.3334, 0.7879, 0.8534], ["O", "2i", 0.0222, 0.5118, 0.7992], ["O", "2i", 0.101, 0.1673, 0.5615], ["O", "2i", 0.1588, 0.7605, -0.0008], ["O", "2i", 0.2483, 0.9996, 0.2444], ["O", "2i", 0.248, 0.4783, 0.5061], ["O", "2i", 0.2762, 0.7165, 0.6919], ["O", "2i", 0.3221, 0.9975, 0.8152], ["O", "2i", 0.4108, 0.3627, 0.7637], ["O", "2i", 0.4427, 0.3306, 0.1296]], "relaxed_in": "r²SCAN", "starting_structure": "a measured one from the Crystallography Open Database"}, "values": {"net_doping_per_cm3": [1e+18, 1e+19, 1e+20, 1e+21], "seebeck_coefficient_microvolt_per_K": {"300 K": [-411, -220, -73, null], "600 K": [-502, -307, -131, null], "900 K": [-556, -359, -173, null]}, "seebeck_coefficient_with_scattering_by_density_of_states_microvolt_per_K": {"300 K": [-365, -178, -48, null], "600 K": [-455, -260, -94, null], "900 K": [-506, -310, -130, null]}, "seebeck_coefficient_by_axis_microvolt_per_K": {"best conducting": {"300 K": [-411, -220, -73, null], "600 K": [-503, -307, -131, null], "900 K": [-556, -359, -174, null]}, "second": {"300 K": [-411, -220, -73, null], "600 K": [-502, -307, -130, null], "900 K": [-555, -358, -173, null]}, "third": {"300 K": [-411, -220, -73, null], "600 K": [-502, -307, -131, null], "900 K": [-556, -359, -173, null]}}, "conductivity_over_relaxation_time_1e18_per_ohm_m_s": {"300 K": [0.052, 0.52, 5.0, null], "600 K": [0.051, 0.51, 4.9, null], "900 K": [0.049, 0.49, 4.8, null]}, "conductivity_over_relaxation_time_by_axis_1e18_per_ohm_m_s": {"best conducting": {"300 K": [0.056, 0.56, 5.4, null], "600 K": [0.054, 0.54, 5.3, null], "900 K": [0.053, 0.53, 5.2, null]}, "second": {"300 K": [0.052, 0.52, 5.0, null], "600 K": [0.051, 0.5, 4.9, null], "900 K": [0.049, 0.49, 4.8, null]}, "third": {"300 K": [0.049, 0.49, 4.7, null], "600 K": [0.047, 0.47, 4.6, null], "900 K": [0.046, 0.46, 4.5, null]}}, "fermi_level_above_the_conduction_band_bottom_eV": {"300 K": [-0.06, 0.01, 0.14, null], "600 K": [-0.17, -0.05, 0.12, null], "900 K": [-0.31, -0.12, 0.1, null]}, "conductivity_mass_in_electron_masses": {"300 K": [0.54, 0.54, 0.56, null], "600 K": [0.55, 0.56, 0.57, null], "900 K": [0.57, 0.57, 0.58, null]}, "seebeck_mass_in_electron_masses": {"300 K": [0.53, 0.53, 0.54, null], "600 K": [0.54, 0.54, 0.54, null], "900 K": [0.54, 0.54, 0.54, null]}, "highest_power_factor_over_relaxation_time_1e10_W_per_m_K2_s": {"300 K": null, "600 K": 8.4, "900 K": 15}, "doping_at_that_power_factor_per_cm3": {"300 K": null, "600 K": 1e+20, "900 K": 2e+20}, "seebeck_coefficient_at_that_power_factor_microvolt_per_K": {"300 K": null, "600 K": -133, "900 K": -138}, "gap_of_these_bands_eV": 7.05}, "ground_state": {"method": "r²SCAN", "program": "dft", "energy_above_hull_meV_per_atom": 6, "magnetic_order": "none"}, "notes_on_the_results": {"notes": ["The bands are r²SCAN's, corrected by a fit to HSE06's own levels at 37 k-points. Near the edges the fit misses a point that is left out of it by about 1 meV, on average.", "The bands have a gap of 7.05 eV, against a gap of 5.89 eV in r²SCAN with spin–orbit coupling.", "Within 0.3 eV of their bottom, the conduction bands have minima at Γ (one valley).", "The sums count the calculated bands' states within 1.2 eV of the band edges, with BoltzTraP2's limit on the Fermi function's argument (fd._FD_XMAX) set to 60. For the second set, our script finds the mean squared velocity at each energy in bins of 0.005 meV, on up to eight randomly shifted k-meshes.", "BoltzTraP2 interpolated the bands from 494 k-points that symmetry leaves distinct, and misses further points near the edges by about 1 meV. The crystal's lattice planes lie up to 8.0 Å apart, so each k-point near a band edge was put on a line of 12 across the zone, at right angles to those planes. As a check, the sums were repeated with lines of half as many, and with a Fourier series that is smoother from one line to the next, each time with other random shifts. That changes the given tables of Seebeck coefficients and conductivities by 5% or less, with a coefficient's size taken as at least 86 μV/K and at most 500. Any that it changes by over 5%, or doesn't give, is null, as is an axis's coefficient wherever its conductivity is. So is any mass or power factor that rests on one, or itself changes by over 10%, or whose best doping isn't settled.", "A null Seebeck coefficient at one doping is where the Fermi level would lie over 0.5 eV beyond the gap, which wasn't calculated."]}, "run_times": {"this_property": ["r²SCAN+SOC single point with band energies, 5 runs (34 atoms, 32 k-points): from 21 s (bands at 7 k-points) to 2.4 min (bands at 61 k-points) on 16 vCPUs, summing to 4.6 min.", "Gaussian-process model of a hybrid's correction to the bands, 3 runs: 1 to 2 s each on 4 vCPUs (AMD EPYC), summing to 4 s.", "HSE06+SOC single point with band energies, 3 runs (34 atoms, 12 k-points, light settings): from 1.8 min (bands at 9 k-points) to 2.6 min (bands at 12 k-points) on 32 vCPUs (Intel Xeon), summing to 6.4 min.", "r²SCAN+SOC single point with band energies, 5 runs (34 atoms, 32 k-points): from 99 s (bands at 75 k-points) to 3.4 min (bands at 76 k-points) on 16 vCPUs (Intel Xeon), summing to 12 min.", "BoltzTraP2, band interpolation and Boltzmann transport, 3 runs (34 atoms, 14 bands): from 21 s to 21 s (both of those: 494 irreducible k-points) on 4 vCPUs (AMD EPYC), summing to 63 s.", "BoltzTraP2, band interpolation and search for valleys (34 atoms, 14 bands, 121 irreducible k-points): 4 s on 4 vCPUs (AMD EPYC).", "Together these used 7.9 vCPU-hours."]}}